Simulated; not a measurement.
{"formula": "NiMnTaO6", "space_group": "P4_2nm", "property": "band gap", "method": {"name": "HSE06, without phonons or spin–orbit coupling", "program": "dft", "known_error": "In our tests on 44 magnetic insulators of 3d metals, HSE06 missed the measured gap, mostly an edge of absorption, by 0.7 eV on average, and was usually too wide."}, "notes": ["The least direct gap is taken within one spin.", "HSE06's band edges were sought on its k-mesh, at points where the ground state's bands lie at or near their edges, and where its own levels pointed to a narrower gap. So a place that symmetry doesn't fix is usually taken from those bands, and is only rough.", "HSE06 can hold up moments and open a false gap in a compound that is really a metal, as many with one d electron or a mixed valence are.", "HSE06 with spin–orbit coupling isn't set up here for magnets.", "Spin–orbit coupling, which is left out, may change this gap.", "Coordinates of k are in the reciprocal axes of the conventional cell.", "The remaining notes are on the crystal's structure and ground state.", "r²SCAN+U can choose the wrong magnetic order, or give one to a crystal that really has none."], "caution": "The crystal's structure or ground state is in some doubt; see the notes after the results.", "values": {"band_gap_eV": 1.43, "gap_type": "between opposite spins", "valence_top_at": "Γ", "conduction_bottom_at": "near k = (0.21, 0.21, 0)", "least_direct_gap_eV": 1.48, "least_direct_gap_at": "near k = (0.46, 0.03, 0)", "band_gap_with_spin_orbit_eV": null, "sizes_of_the_largest_moments_within_atomic_spheres_μB": {"Mn": 2.64, "Ni": 0.96}}, "structure": {"cell": {"a": 4.574, "c": 8.8}, "sites": [["Ni", "2a", 0, 0, 0], ["Mn", "2a", 0, 0, 0.334], ["Ta", "2a", 0, 0, 0.6673], ["O", "4c", 0.1908, 0.1908, 0.4942], ["O", "4c", 0.1894, 0.1894, 0.1677], ["O", "4c", 0.2038, 0.2038, 0.8325]], "relaxed_in": "r²SCAN+U (U = 2.4 eV on Ni and 1.7 eV on Mn)", "starting_structure": "a calculated one from the Alexandria database"}, "ground_state": {"method": "r²SCAN+U", "program": "dft", "energy_above_hull_meV_per_atom": 92, "band_gap_eV": 0.0, "band_gap_with_spin_orbit_eV": 0.0, "magnetic_order": "ferromagnetic", "kind_of_order_is_decided_in_this_method": false}, "notes_on_the_results": {"notes": ["The valence top is in the minority spin, and the conduction bottom in the other.", "The structure was relaxed as a metal's, since r²SCAN+U leaves it no gap.", "The remaining notes are on the crystal's structure and ground state.", "The magnetic order is undecided, since the lowest states are too close to rank with confidence.", "The gap depends on the order: in r²SCAN+U and on the same k-points, another state, with opposed spins and no net moment, has a gap of 0.51 eV.", "The crystal comes out as a metal with its U, which suits insulators: a U favours moments, and an order of charges or orbitals that would open a gap can be missed."]}, "run_times": {"this_property": ["HSE06 single point with band energies, 5 runs (18 atoms, 72 k-points, spin-polarised): from 54 s (bands at 7 k-points) to 83 s (bands at 4 k-points) on 16 vCPUs (AMD EPYC), summing to 6.0 min."]}}